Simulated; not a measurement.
{"formula": "LaNi5H7", "space_group": "P6_3mc", "property": "altermagnetism and spin splitting", "method": {"name": "r²SCAN", "program": "dft", "known_error": "Its classing of a given order agreed with a second analysis for all 137 antiferromagnets in our tests, and r²SCAN overstated the largest splitting by 40% in the one metal that we set against photoemission (Yang et al., arXiv:2405.12575)."}, "caution": "The crystal's structure or ground state is in some doubt; see the notes after the results.", "structure": {"cell": {"a": 5.32, "c": 8.65}, "sites": [["La", "2a", 0, 0, 0], ["Ni", "2b", "1/3", "2/3", 0.011], ["Ni", "2b", "1/3", "2/3", 0.534], ["Ni", "6c", 0.5003, 0.4997, 0.2653], ["H", "2b", "1/3", "2/3", 0.195], ["H", "6c", 0.1512, 0.8488, 0.7461], ["H", "6c", 0.4937, 0.5063, 0.4566]], "relaxed_in": "r²SCAN", "starting_structure": "a calculated one from the Materials Project"}, "values": {"is_altermagnet": true, "largest_spin_moment_within_a_sphere_μB": 0.36, "wave_type": "g", "mean_splitting_in_the_top_1_eV_of_filled_states_eV": 0.007, "mean_splitting_in_the_bottom_1_eV_of_empty_states_eV": 0.007, "largest_splitting_in_those_filled_states_eV": 0.063, "largest_spin_polarisation_of_a_current_percent": 0, "is_clearly_below_other_sorts_of_order": false, "best_other_order_less_best_altermagnet_meV_per_magnetic_atom": 0.8}, "ground_state": {"method": "r²SCAN", "program": "dft", "energy_above_hull_meV_per_atom": 80, "magnetic_order": "antiferromagnetic", "kind_of_order_is_decided_in_this_method": false}, "notes_on_the_results": {"notes": ["In the calculated order, spins are parallel out to 2.66 Å, and opposed in all of the Ni2–Ni3 pairs at 2.79 Å. An element's sites are numbered as they come in the structure. The real crystal's pattern can be another.", "It is an altermagnet, of g-wave type. No translation or inversion takes one spin's atoms to the other's, but a sixfold screw rotation does. So the two spins' bands are split, with a sign that changes across four surfaces through Γ. Of the orders that were searched, the best that isn't an altermagnet lies within 4 meV per magnetic atom of it, which is too close to rank. That compares the best order of each sort on the structure and k-points of the search's rougher runs, and so leaves out what each gains by relaxing. An order that alternates from cell to cell is no altermagnet. For each of the 3 distinct ways to double the cell, the one that is most like this order was also run, with no atom moved from this order's own relaxed structure. The lowest of those, which alternates across the (001) planes, lies within 4 meV per magnetic atom of it, which is too close to rank. The energy that is given for the best other order counts the lowest of the doubled cells too.", "The splittings leave out spin–orbit coupling, and are between each band and the same band of the other spin at its k-point. A mean splitting is over a mesh of 1,009 k-points that is skewed to keep off the planes where symmetry allows no splitting. The largest splitting found in the top 1 eV of the filled states is 0.063 eV, between −0.61 and −0.55 eV from the Fermi level, at a point near k = (0.19, 0.05, 0.12). Bands are paired in order of energy, which understates a splitting where they cross. By its symmetry, a current is unpolarised in every direction. Here k is in the reciprocal axes of the conventional cell.", "The remaining notes are on the crystal's structure and ground state.", "The magnetic order is undecided, since the lowest states are too close to rank with confidence. DFT often gives a metal weak moments that the real one lacks, so this one's may not be real."]}, "run_times": {"this_property": ["r²SCAN single point with band energies, 2 runs (26 atoms, 600 k-points, bands at 252 k-points, spin-polarised): 94 s to 1.9 min each on 16 vCPUs.", "r²SCAN single point, 4 runs (spin-polarised): from 24 s (26 atoms, 288 k-points) to 90 s (52 atoms, 144 k-points) on 16 vCPUs (AMD EPYC), summing to 4.7 min.", "Together these used 2.2 vCPU-hours."]}}